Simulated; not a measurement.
{"formula": "CoTi4Se8", "space_group": "C2/m", "property": "electric field gradients and quadrupole couplings", "method": {"name": "r²SCAN", "program": "dft", "known_error": "In our tests on 74 crystals, none a known magnet or with a U, 83 quadrupole couplings lay typically 10% from the measured ones, but small ones can be far off, and in four salts with nearly degenerate d orbitals Fe's Mössbauer splittings were mostly 1.6 to 3 times too large."}, "notes": ["The gradients are for atoms at rest. Vzz is the tensor's principal value of largest size. A coupling is the size of eQVzz/h, for the isotope's tabulated quadrupole moment Q (Stone, IAEA, INDC(NDS)-0833, 2021). A site's number counts its element's sites in the structure's order.", "The gradients are those of the magnetic state, whose order, uneven filling of the orbitals or slight distortion can give a site a gradient or an asymmetry that the structure's symmetry forbids. Where it makes a site's atoms differ, the largest is given. An NQR line leaves out the hyperfine field of that order, which would split it.", "The remaining notes are on the crystal's structure and ground state.", "Without a U, r²SCAN can turn an insulating sulfide or selenide with moments into a metal, as r²SCAN did GaV₄S₈ in our tests, though most such metals had no gap in HSE06 either.", "r²SCAN can give a metal moments that are too large, or that the real one lacks, and can choose the wrong order."], "caution": "The crystal's structure or ground state is in some doubt; see the notes after the results.", "structure": {"cell": {"a": 11.996, "b": 7.161, "c": 8.594, "beta": 133.91}, "sites": [["Co", "2a", 0, 0, 0], ["Ti", "4h", 0, 0.2609, 0.5], ["Ti", "4i", 0.2521, 0, 0.0069], ["Se", "4i", 0.0396, 0, 0.3326], ["Se", "4i", 0.456, 0, 0.6683], ["Se", "8j", 0.2062, 0.2506, 0.1684]], "relaxed_in": "r²SCAN", "starting_structure": "a calculated one, made by putting other elements into a structure from the Materials Project or the Crystallography Open Database and relaxing it with the learned potential PET-OMat"}, "values": {"sites": {"Co": {"Vzz_1e21_V_per_m2": 2.04, "asymmetry": 0.07, "Vzz_axis": "along a", "isotope": "59Co", "quadrupole_coupling_size_MHz": 20.8, "highest_NQR_line_MHz": 4.45}, "Ti1": {"Vzz_1e21_V_per_m2": -2.23, "asymmetry": 0.31, "isotope": "49Ti", "quadrupole_coupling_size_MHz": 13.3, "highest_NQR_line_MHz": 2.83}, "Ti2": {"Vzz_1e21_V_per_m2": -2.96, "asymmetry": 0.15, "isotope": "49Ti", "quadrupole_coupling_size_MHz": 17.6, "highest_NQR_line_MHz": 3.77}, "Se1": {"Vzz_1e21_V_per_m2": 5.34, "asymmetry": 0.05}, "Se2": {"Vzz_1e21_V_per_m2": -2.52, "asymmetry": 0.42}, "Se3": {"Vzz_1e21_V_per_m2": 5.13, "asymmetry": 0.23}}}, "ground_state": {"method": "r²SCAN", "program": "dft", "energy_above_hull_meV_per_atom": 0, "magnetic_order": "ferromagnetic", "kind_of_order_is_decided_in_this_method": false}, "notes_on_the_results": {"notes": ["By Löwdin's projections, Co's d orbitals hold 7.74 electrons, and dxy + dx²−y² − (dxz + dyz)/2 − dz² is +0.09, with z along the axis of Vzz. These counts move charge from anions to cations, so they compare only between sites with like neighbours, and to about 0.03 electron. A positive imbalance makes Vzz more positive, but uneven p orbitals, which aren't counted, often outweigh it.", "At Ti1, Ti2, Se1, Se2 and Se3, a coarser mesh of k-points may change the gradient by up to a quarter, or by 0.04 × 10²¹ V/m² where it is small.", "The remaining notes are on the crystal's structure and ground state.", "The magnetic order is undecided, since the lowest states are too close to rank with confidence."]}, "run_times": {"this_property": ["r²SCAN single point with electric field gradients, 2 runs (13 atoms, spin-polarised): 61 s (7×7×7 k-mesh) and 2.5 min (9×9×9 k-mesh) on 16 vCPUs (AMD EPYC).", "r²SCAN single point (13 atoms, 384 k-points, spin-polarised): 1.7 min on 16 vCPUs (AMD EPYC).", "Together these used 83 vCPU-minutes."]}}